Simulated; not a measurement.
{"formula": "SrAl4O7", "space_group": "Pmn2_1", "property": "Seebeck coefficient against doping and temperature", "of": {"carriers": "holes"}, "method": {"name": "Boltzmann equation at a constant relaxation time, on HSE06's bands with spin–orbit coupling, as our own script fitted them to its levels and r²SCAN's", "program": "The DFT code and BoltzTraP2 26.3.1", "known_error": "In our only tests with gaps over 1 eV in r²SCAN, on three oxides and TiCoSb, whose gaps reach 2.2 eV, it fell short of all 14 measured coefficients, typically by a third. Our checks add no k-points between the lines that a note describes, so a value can occasionally be off by several times what they show, above all where many bands cross near an edge, as in a supercell."}, "notes": ["Each mass is that of one parabolic band with as many holes and the same conductivity or Seebeck coefficient.", "The values without an axis are for grains of all orientations side by side.", "While one sign of carrier conducts, the coefficient depends on how the relaxation time changes with energy, and not on its length. The second set of values has scattering in proportion to the density of states, which in doped crystals missed measurements by more, nearly always falling short, and sometimes had the wrong sign.", "Doping only moves the Fermi level in the static crystal's bands, which is crude at 10²¹ per cm³. Phonon drag and polarons are left out, and whether the crystal can be so doped or so heated isn't calculated.", "The remaining notes are on the crystal's structure and ground state.", "The gap in r²SCAN is typically 20 to 30% too narrow, by our tests."], "caution": "Some of these results are doubtful; see the notes after them.", "values": {"net_doping_per_cm3": [1e+18, 1e+19, 1e+20, 1e+21], "seebeck_coefficient_microvolt_per_K": {"300 K": [729, 531, 333, 141], "600 K": [800, 601, 403, 208], "900 K": [842, 644, 446, 249]}, "seebeck_coefficient_with_scattering_by_density_of_states_microvolt_per_K": {"300 K": [688, 490, 293, 102], "600 K": [769, 571, 373, 179], "900 K": [826, 627, 429, 236]}, "seebeck_coefficient_by_axis_microvolt_per_K": {"a": {"300 K": [721, 522, 326, 150], "600 K": [817, 619, 421, 229], "900 K": [856, 657, 459, 262]}, "b": {"300 K": [728, 529, 331, 134], "600 K": [780, 582, 383, 184], "900 K": [818, 619, 421, 223]}, "c": {"300 K": [733, 535, 337, 142], "600 K": [803, 604, 406, 211], "900 K": [848, 649, 451, 255]}}, "conductivity_over_relaxation_time_1e18_per_ohm_m_s": {"300 K": [0.0039, 0.039, 0.38, 3.3], "600 K": [0.0023, 0.023, 0.23, 2.1], "900 K": [0.0017, 0.017, 0.16, 1.5]}, "conductivity_over_relaxation_time_by_axis_1e18_per_ohm_m_s": {"a": {"300 K": [0.0022, 0.022, 0.21, 1.7], "600 K": [0.0014, 0.014, 0.13, 1.2], "900 K": [0.001, 0.01, 0.1, 0.99]}, "b": {"300 K": [0.0033, 0.032, 0.32, 2.7], "600 K": [0.0018, 0.018, 0.17, 1.5], "900 K": [0.0011, 0.011, 0.11, 1.0]}, "c": {"300 K": [0.0063, 0.063, 0.62, 5.4], "600 K": [0.0038, 0.038, 0.38, 3.4], "900 K": [0.0028, 0.028, 0.28, 2.6]}}, "fermi_level_below_the_valence_band_top_eV": {"300 K": [-0.16, -0.1, -0.04, 0.03], "600 K": [-0.39, -0.27, -0.15, -0.02], "900 K": [-0.63, -0.45, -0.27, -0.09]}, "conductivity_mass_in_electron_masses": {"300 K": [7.2, 7.2, 7.3, 8.6], "600 K": [12, 12, 12, 14], "900 K": [17, 17, 17, 18]}, "seebeck_mass_in_electron_masses": {"300 K": [6.2, 6.2, 6.2, 5.6], "600 K": [5.4, 5.4, 5.3, 5.1], "900 K": [5.0, 5.0, 5.0, 4.9]}, "highest_power_factor_over_relaxation_time_1e10_W_per_m_K2_s": {"300 K": 7.0, "600 K": 8.8, "900 K": 9.5}, "doping_at_that_power_factor_per_cm3": {"300 K": 6e+20, "600 K": 1e+21, "900 K": 1e+21}, "seebeck_coefficient_at_that_power_factor_microvolt_per_K": {"300 K": 181, "600 K": 208, "900 K": 249}, "gap_of_these_bands_eV": 5.77}, "structure": {"cell": {"a": 12.759, "b": 5.13, "c": 4.879}, "sites": [["Sr", "2a", 0, 0.1382, 0], ["Al", "4b", 0.1186, 0.6739, 0.4429], ["Al", "4b", 0.249, 0.1751, 0.4315], ["O", "2a", 0, 0.794, 0.327], ["O", "4b", 0.1312, 0.7431, 0.7907], ["O", "4b", 0.1349, 0.3459, 0.3608], ["O", "4b", 0.2235, 0.8589, 0.2882]], "relaxed_in": "r²SCAN", "starting_structure": "a calculated one from the Alexandria database"}, "ground_state": {"method": "r²SCAN", "program": "dft", "energy_above_hull_meV_per_atom": 81, "magnetic_order": "none"}, "notes_on_the_results": {"notes": ["The holes are so heavy that they may hop rather than move in bands, which the calculation assumes.", "The bands are r²SCAN's, corrected by a fit to HSE06's own levels at 36 k-points. Near the edges the fit misses a point that is left out of it by about 1 meV, on average.", "The bands have a gap of 5.77 eV, against a gap of 4.78 eV in r²SCAN with spin–orbit coupling.", "The sums count the calculated bands' states within 1.2 eV of the band edges, with BoltzTraP2's limit on the Fermi function's argument (fd._FD_XMAX) set to 60. For the second set, our script finds the mean squared velocity at each energy in bins of 0.005 meV, on up to eight randomly shifted k-meshes.", "BoltzTraP2 interpolated the bands from 486 k-points that symmetry leaves distinct, and misses further points near the edges by about 1 meV. The crystal's lattice planes lie up to 12.8 Å apart, so each k-point near a band edge was put on a line of 16 across the zone, at right angles to those planes. As a check, the sums were repeated with lines of half as many, and with a Fourier series that is smoother from one line to the next, each time with other random shifts. That changes the given tables of Seebeck coefficients and conductivities by 4% or less, with a coefficient's size taken as at least 86 μV/K and at most 500.", "The highest power factor is sought among the dopings of 10¹⁷ to 10²¹ per cm³ that give the coefficient the carriers' own sign, and leave the Fermi level within 0.5 eV of the gap. At 600 and 900 K it is still rising at one of those limits.", "The remaining notes are on the crystal's structure and ground state.", "Another structure of this formula, a measured one (COD 9007445) in space group C2/c, lies 68 meV per atom below the crystal."]}, "run_times": {"this_property": ["r²SCAN+SOC single point with band energies, 5 runs (24 atoms, 32 k-points): from 17 s (bands at 6 k-points) to 1.7 min (bands at 83 k-points) on 16 vCPUs (AMD EPYC), summing to 3.4 min.", "Gaussian-process model of a hybrid's correction to the bands, 3 runs: 2 s each on 4 vCPUs (Intel Xeon), summing to 6 s.", "HSE06+SOC single point with band energies, 2 runs (24 atoms, 12 k-points, light settings): 2.9 min (bands at 12 k-points) and 3.5 min (bands at 18 k-points) on 16 vCPUs (AMD EPYC).", "r²SCAN+SOC single point with band energies, 4 runs (24 atoms, 32 k-points): from 74 s to 3.0 min (both of those: bands at 95 k-points) on 16 vCPUs (Intel Xeon), summing to 8.2 min.", "BoltzTraP2, band interpolation and Boltzmann transport, 3 runs (24 atoms, 34 bands): from 42 s to 84 s (both of those: 486 irreducible k-points) on 4 vCPUs (AMD EPYC), summing to 3.0 min.", "Together these used 5.0 vCPU-hours."]}}